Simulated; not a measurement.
{"formula": "YZr2Rh2", "space_group": "I4/mmm", "property": "optical response and colour of a metal", "method": {"name": "r²SCAN", "program": "dft", "known_error": "In our tests on 21 metals, its reflectance near 633 nm missed the measured one by 4 percentage points in the median, but by 19 to 28 in copper, TiN and AuAl₂, and in an earlier test by 38 in VN."}, "notes": ["The spectrum is that of independent particles, without local fields or spin–orbit coupling. The free electrons' damping isn't calculated, but taken as 0.1 eV. The transitions between bands are smeared by 0.1 eV, and their lifetimes, which would smooth peaks and dips, are left out.", "A reflectance is a flat surface's at normal incidence, and the colour is that of its mirror reflection in daylight. They and ε are means over polarisations. The film is free-standing and has that mean ε, and the sunlight is AM1.5G. The sphere is far smaller than the wavelength, and a value for a range is a mean over photon energy. The dip is the lowest clear local minimum from 390 to 750 nm, and its place is only rough.", "The lowest plasmon is taken as the first energy at which ε₁ rises through zero with an ε₂ under 2, or under 5 if that zero is sharp. The strongest peak of energy loss can lie far higher. Over 8 eV ε₁ often grazes zero, so the plasmon can be many eV wide, and another zero could have counted. Its energy hasn't been tested against measurement."], "values": {"unscreened_plasma_energy_of_free_electrons_eV": 3.3, "least_unscreened_plasma_energy_over_polarisations_eV": 3.17, "polarisation_of_plasmon_and_onset": "along c", "lowest_plasmon_eV": 12.73, "interband_onset_eV": null, "reflectance_percent": {"450 nm": 46, "550 nm": 51, "633 nm": 51, "650 nm": 51}, "permittivity_at_633_nm": {"ε1": 3.3, "ε2": 20}, "dip_in_reflectance": {"wavelength_nm": 500, "reflectance_percent": 42}, "interband_ε2": {"0.5 eV": 55, "0.75 eV": 28, "1 eV": 23, "1.25 eV": 25, "1.5 eV": 19, "2 eV": 20, "3 eV": 15, "5 eV": 12}, "colour_CIELAB": {"L*": 76, "a*": 2, "b*": 5, "C*": 6}, "sunlight_absorbed_by_an_opaque_piece_percent": 48, "daylight_through_a_10_nm_film_percent": 28, "width_of_hyperbolic_range_eV": 0.0, "absorption_of_a_small_sphere_in_water_um2_per_um3": {"400 to 700 nm": 14, "700 to 1350 nm": 5.9}, "mean_interband_ε2_from_800_to_2500_nm": 27}, "structure": {"cell": {"a": 4.52, "c": 10.699}, "sites": [["Y", "2a", 0, 0, 0], ["Zr", "4d", 0, 0.5, 0.25], ["Rh", "4e", 0, 0, 0.3812]], "relaxed_in": "r²SCAN", "starting_structure": "a guess, made by putting other elements into a known structure and scaling its cell"}, "ground_state": {"method": "r²SCAN", "program": "dft", "energy_above_hull_meV_per_atom": 92, "magnetic_order": "none"}, "notes_on_the_results": {"notes": ["The free electrons' plasma energy is 3.30 eV (3.2 across c and 3.5 along c). The plasmon is given for light polarised along c, where the crystal conducts best. That polarisation's ε₁ first rises through zero at 0.89 eV, but with an ε₂ of 31 that is too damped to count as a plasmon. The lowest zero that is sharp, or has little loss, is the plasmon at 12.73 eV.", "Up to 8 eV, the mean ε₂ of the transitions between bands has local peaks of 16 at 3.2 eV and 5.5 at 7.2 eV. For light polarised along c, the ε₂ of the transitions between bands is already over 1 at 0.3 eV, the lowest energy that is looked at, so no onset is given. A clear window, in which it stays under 1 just above the plasmon, is looked for only where the plasmon lies under 5 eV.", "At 633 nm, by axis, ε is 6.5 + 17i across c and −3.0 + 27i along c. Depending on the polarisation, it reflects 47% across c and 60% along c, a contrast of 14 points by the unrounded values.", "The absorption of a small sphere of it in water has no strong, clear peak between 0.5 and 5 eV, but rises to 49 μm² per μm³ by 5 eV. The sphere's plasmon needs ε₁ near −3.5 and a small ε₂.", "From 3.54 eV to 4.72 eV, ε₁ is negative for one polarisation and positive for another, and that is the widest of several such stretches. But to count as hyperbolic it has to be larger in size than ε₂ in both, and no such range is 0.05 eV wide. Within that stretch it comes nearest at 3.92 eV, where ε is 3.8 + 15i across c and −3.0 + 12i along c."]}, "run_times": {"this_property": ["r²SCAN single point with independent-particle optics (5 atoms, 512 k-points, 92 bands, k·p interpolation between the k-points): 47 s on 4 vCPUs (AMD EPYC)."]}}